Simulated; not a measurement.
{"material": "amorphous SiO₂/largely crystalline HfO₂ with an oxide layer of Zr, at 3.6×10¹⁴ cations/cm²", "family": "thinner and thicker dipole layers between amorphous silica and largely crystalline hafnia", "design": {"dopant": "Zr", "codopant": null, "share": 50, "cations": 4}, "added_cations_1e14_per_cm2": {"Zr": 3.63}, "method": "Learned potentials made this structure. NEP89 quenched the two films, and PET-MAD relaxed them, and then, with every mass set to 25 u, melted the middle of the stack at 5000 K, held it at 3200 K for 4.5 ps, cooled it to 1400 K in 9 ps and then to 100 K, and relaxed it. r²SCAN at 500 eV (PAW, Γ point, dipole correction) then relaxed it for up to 12 steps, towards 0.12 eV/Å. Atoms tagged 0 stayed where the potentials put them, and those tagged 2 moved as one body. The undoped stacks' and crystalline oxides' values were calculated beforehand in the DFT code, with the same PAW files. A threshold shift is the vacuum step of a blank, which is the same stack with a layer of HfO₂, less this stack's. The blank's layer has as many cations as this one. What HSE06 adds to the blank is taken from a blank with eight. No cell was tested for whether bonds still join the silica to the hafnia.", "check_against_measurements": "At this dose the method failed its check. With La, Al and Y, mean shifts from the blank were 0.165 V off, where predicting no shift gives 0.166, though the three came out in the measured order. From the stack with no layer, which wasn't the check's zero, they were 0.05 V off. The measured values were interpolated or scaled from other doses, and the other elements and quantities are unchecked at this one. No measured shift was compared for Zr.", "limits": "There is no silicon channel, gate metal or fixed charge, and the layer was put at the interface by hand. The potentials have no explicit long-range electrostatics. PET-MAD's energies favour large dipoles more than r²SCAN's do, so it probably exaggerates differences between layers. The slab's free faces can set its gap. The melt's height is fixed by an assumed volume for each oxide, which the added thickness mostly repeats.", "note": "This is one small glass. Its step scatters from glass to glass by 0.6 to 1.2 V, depending on the layer, so only the mean of many is a prediction. A state's shares are as the DFT code divides it among the atoms, and another division would give other shares.", "zero_of_the_shifts": "The blank only adds HfO₂ to HfO₂, which should shift nothing, yet its vacuum step lies 0.21 ± 0.05 V from that of the stack with no layer, for an unknown cause. So the zero of these shifts is unsure by about that much, and those from the blank were mostly more negative than the measured ones. This layer's mean shift is negative from the blank and positive from the stack with no layer, so the calculation doesn't show which way it moves a threshold.", "threshold_shift_of_all_cells_V": {"mean": -0.005, "standard_error": 0.066, "cells": 126, "mean_from_the_stack_with_no_layer": 0.207}, "r2SCAN": {"vacuum_step_hafnia_less_silica_eV": -1.941, "slab_gap_eV": 4.226, "highest_filled_state_shares": {"Si": 0.01, "O": 0.94, "Hf": 0.02, "Zr": 0.03}, "lowest_empty_state_shares": {"Si": 0.0, "O": 0.39, "Hf": 0.61, "Zr": 0.0}, "threshold_shift_V": 0.285, "largest_force_left_eV_per_angstrom": 0.111, "dopants": {"Zr": {"effective_coordination_number": 4.17, "oxygen_bond_angstrom": 2.0, "share_of_its_oxygens_on_Si": 0.4, "share_of_its_oxygens_on_Hf": 0.47}}, "Si_O_Si_bridges": 45, "oxygens_on_one_Si": 6, "O_O_bonds": 0}, "structure_from_the_learned_potentials": {"cell_angstrom": [10.5, 10.5, 28.0], "elements": "Si O O Si O O Si O O O O O O O O O O O Si Si O Si O O O O Si Si O O Si O O Si Si O Si O Si Si O O O O Si Si O O O O O O O Si Si O O O Si Si Si O O Si O O O Si O O O Si O O O O Hf O O O O Hf O O O O Hf O O O O O O Hf O Hf O O Hf O O O O Hf Hf Hf Hf Hf O Hf Hf Hf Hf O Hf Hf Hf O Hf O O O O Hf O Hf O O O O O O O O O O Hf O O Hf O Hf O O O Zr Zr O O Zr O O Zr O O O", "tags": "001001101000110110010000100110111011001001111000011011011100100101110101111211211112112222121222212212221121211121221122111221112212122211222112111111111111", "positions_angstrom": [[9.808, 4.388, 6.219], [6.827, 3.411, 8.013], [9.338, 6.615, 12.381], [0.954, 9.727, 6.666], [6.502, 7.398, 5.67], [4.984, 6.875, 10.059], [2.963, 4.479, 9.374], [2.878, 5.903, 8.575], [8.68, 7.529, 10.003], [0.759, 0.532, 5.68], [5.803, 4.938, 6.222], [9.678, 7.114, 7.674], [4.817, 5.591, 12.46], [5.612, 0.368, 12.133], [9.866, 4.404, 7.834], [2.911, 8.274, 9.414], [9.779, 1.579, 12.395], [4.779, 7.23, 7.507], [6.358, 0.833, 6.654], [9.76, 0.346, 11.249], [8.28, 4.0, 5.824], [10.03, 7.358, 6.111], [0.396, 3.266, 5.726], [7.738, 0.859, 7.553], [6.353, 4.46, 10.531], [0.888, 8.255, 5.985], [6.811, 3.658, 6.416], [9.923, 6.922, 10.887], [0.709, 7.948, 11.016], [4.859, 0.7, 7.37], [0.079, 4.217, 9.26], [3.174, 7.275, 11.878], [3.396, 1.707, 11.69], [3.263, 0.778, 7.805], [5.824, 3.424, 9.335], [3.008, 4.664, 10.946], [3.914, 7.117, 8.85], [10.159, 9.804, 7.688], [5.051, 1.77, 11.638], [6.037, 6.415, 6.865], [4.265, 3.652, 8.832], [9.327, 5.351, 14.752], [5.71, 2.015, 10.149], [1.588, 3.754, 8.952], [4.798, 7.049, 11.672], [0.844, 1.93, 6.531], [7.196, 6.24, 8.024], [6.655, 10.052, 5.673], [10.175, 5.834, 5.544], [1.128, 3.548, 12.498], [10.48, 5.606, 10.128], [2.39, 1.992, 7.094], [1.425, 6.367, 13.672], [2.478, 0.637, 10.871], [7.415, 8.677, 6.067], [0.847, 0.572, 10.824], [10.002, 3.105, 10.293], [3.083, 0.81, 9.391], [9.21, 0.554, 8.2], [8.287, 7.394, 8.442], [10.228, 3.101, 11.91], [6.299, 2.237, 5.81], [8.869, 8.301, 5.423], [2.306, 8.277, 10.929], [10.222, 1.77, 7.731], [7.122, 5.246, 13.123], [8.952, 9.766, 12.156], [6.041, 4.524, 12.154], [7.6, 8.695, 7.71], [9.005, 0.448, 9.81], [2.43, 9.941, 7.334], [8.745, 5.341, 13.268], [6.307, 2.876, 18.853], [6.235, 5.769, 18.902], [7.958, 5.446, 16.992], [6.264, 9.029, 22.566], [6.286, 4.239, 17.381], [0.274, 7.494, 16.602], [2.766, 9.032, 22.568], [1.008, 4.91, 16.894], [8.272, 0.33, 16.692], [9.709, 9.305, 17.278], [4.518, 0.302, 16.773], [4.511, 6.626, 20.563], [4.904, 8.384, 17.489], [4.742, 3.011, 16.848], [4.509, 2.628, 22.139], [9.762, 6.59, 22.524], [1.013, 9.351, 20.754], [2.763, 3.777, 22.577], [9.886, 7.932, 18.795], [6.26, 1.336, 22.51], [2.998, 4.137, 14.72], [2.763, 10.466, 21.034], [1.005, 1.38, 20.554], [6.265, 10.467, 21.037], [4.509, 1.376, 20.554], [9.969, 9.483, 15.052], [9.764, 10.47, 21.04], [9.764, 9.034, 22.572], [9.747, 5.388, 18.921], [4.514, 9.349, 20.748], [8.013, 1.38, 20.558], [4.514, 7.882, 22.144], [0.991, 1.424, 18.459], [8.06, 1.662, 18.335], [1.01, 2.628, 22.144], [2.986, 4.174, 16.656], [6.258, 3.777, 22.567], [0.922, 6.48, 18.353], [8.2, 6.72, 18.501], [9.582, 4.128, 16.417], [8.016, 7.883, 22.145], [4.537, 5.516, 16.908], [6.261, 5.217, 21.043], [2.762, 5.218, 21.05], [4.304, 6.743, 18.468], [2.906, 0.228, 18.914], [1.014, 7.884, 22.149], [9.761, 1.338, 22.515], [2.541, 2.576, 17.921], [9.659, 0.197, 18.907], [6.439, 9.178, 14.86], [9.763, 5.22, 21.051], [8.016, 6.628, 20.562], [2.986, 9.472, 17.134], [9.939, 2.65, 18.103], [6.332, 0.316, 18.686], [8.014, 4.102, 20.757], [8.017, 9.351, 20.752], [2.74, 5.399, 18.884], [2.763, 6.589, 22.52], [7.769, 2.988, 16.768], [2.759, 1.335, 22.505], [1.012, 4.104, 20.762], [6.266, 6.587, 22.515], [6.333, 9.656, 16.729], [7.777, 8.368, 17.414], [4.508, 4.1, 20.752], [8.011, 2.631, 22.144], [9.76, 3.779, 22.576], [4.569, 1.609, 18.347], [2.527, 7.856, 18.275], [1.009, 6.631, 20.566], [5.868, 8.065, 12.235], [0.839, 7.893, 14.764], [9.252, 0.901, 14.603], [9.05, 3.979, 12.492], [10.041, 2.57, 15.283], [6.903, 9.683, 12.987], [2.727, 9.694, 11.561], [2.467, 8.747, 15.346], [2.531, 4.906, 12.936], [1.048, 10.38, 17.148], [5.488, 3.058, 12.564], [7.513, 0.917, 13.97]]}, "structure_after_r2SCAN": {"cell_angstrom": [10.5, 10.5, 28.0], "elements": "Si O O Si O O Si O O O O O O O O O O O Si Si O Si O O O O Si Si O O Si O O Si Si O Si O Si Si O O O O Si Si O O O O O O O Si Si O O O Si Si Si O O Si O O O Si O O O Si O O O O Hf O O O O Hf O O O O Hf O O O O O O Hf O Hf O O Hf O O O O Hf Hf Hf Hf Hf O Hf Hf Hf Hf O Hf Hf Hf O Hf O O O O Hf O Hf O O O O O O O O O O Hf O O Hf O Hf O O O Zr Zr O O Zr O O Zr O O O", "tags": "001001101000110110010000100110111011001001111000011011011100100101110101111211211112112222121222212212221121211121221122111221112212122211222112111111111111", "positions_angstrom": [[9.808, 4.388, 6.219], [6.827, 3.411, 8.013], [9.356, 6.606, 12.324], [0.954, 9.727, 6.666], [6.502, 7.398, 5.67], [4.983, 6.817, 10.031], [2.966, 4.474, 9.336], [2.878, 5.903, 8.575], [8.708, 7.53, 9.991], [0.759, 0.532, 5.68], [5.803, 4.938, 6.222], [9.678, 7.114, 7.674], [4.828, 5.569, 12.436], [5.574, 0.322, 12.074], [9.866, 4.404, 7.834], [2.942, 8.296, 9.413], [9.764, 1.57, 12.295], [4.779, 7.23, 7.507], [6.358, 0.833, 6.654], [9.8, 0.33, 11.183], [8.28, 4.0, 5.824], [10.03, 7.358, 6.111], [0.396, 3.266, 5.726], [7.738, 0.859, 7.553], [6.36, 4.453, 10.517], [0.888, 8.255, 5.985], [6.811, 3.658, 6.416], [9.964, 6.918, 10.85], [0.744, 7.948, 11.011], [4.859, 0.7, 7.37], [0.1, 4.217, 9.232], [3.226, 7.319, 11.864], [3.4, 1.734, 11.682], [3.263, 0.778, 7.805], [5.823, 3.42, 9.328], [3.037, 4.657, 10.901], [3.914, 7.117, 8.85], [10.159, 9.804, 7.688], [5.063, 1.756, 11.622], [6.037, 6.415, 6.865], [4.265, 3.652, 8.832], [9.466, 5.233, 14.572], [5.715, 2.011, 10.135], [1.601, 3.736, 8.924], [4.827, 7.018, 11.638], [0.844, 1.93, 6.531], [7.196, 6.24, 8.024], [6.655, 10.052, 5.673], [10.175, 5.834, 5.544], [1.083, 3.52, 12.398], [10.532, 5.602, 10.107], [2.39, 1.992, 7.094], [1.478, 6.296, 13.527], [2.495, 0.658, 10.857], [7.415, 8.677, 6.067], [0.866, 0.59, 10.74], [9.992, 3.078, 10.199], [3.133, 0.796, 9.393], [9.21, 0.554, 8.2], [8.287, 7.394, 8.442], [10.188, 3.088, 11.81], [6.299, 2.237, 5.81], [8.869, 8.301, 5.423], [2.339, 8.297, 10.92], [10.222, 1.77, 7.731], [7.132, 5.252, 13.106], [9.046, 9.723, 12.093], [6.058, 4.507, 12.137], [7.6, 8.695, 7.71], [8.98, 0.434, 9.795], [2.43, 9.941, 7.334], [8.763, 5.31, 13.157], [6.49, 2.808, 18.573], [6.418, 5.692, 18.604], [8.122, 5.374, 16.716], [6.458, 8.962, 22.253], [6.46, 4.164, 17.092], [0.48, 7.457, 16.293], [2.96, 8.964, 22.254], [1.185, 4.845, 16.638], [8.435, 0.269, 16.443], [9.889, 9.233, 17.001], [4.71, 0.245, 16.473], [4.705, 6.559, 20.25], [5.09, 8.335, 17.225], [4.91, 2.944, 16.593], [4.703, 2.561, 21.826], [9.956, 6.523, 22.211], [1.207, 9.283, 20.441], [2.957, 3.709, 22.264], [10.084, 7.849, 18.492], [6.454, 1.268, 22.197], [3.106, 3.982, 14.55], [2.957, 10.398, 20.721], [1.199, 1.313, 20.241], [6.459, 10.399, 20.724], [4.703, 1.308, 20.241], [10.1, 9.462, 14.82], [9.958, 10.403, 20.727], [9.958, 8.966, 22.259], [9.931, 5.314, 18.603], [4.708, 9.281, 20.435], [8.207, 1.312, 20.245], [4.708, 7.815, 21.831], [1.173, 1.338, 18.161], [8.24, 1.604, 18.067], [1.204, 2.561, 21.831], [3.161, 4.116, 16.468], [6.452, 3.71, 22.254], [1.11, 6.425, 18.036], [8.377, 6.647, 18.198], [9.767, 4.048, 16.202], [8.21, 7.815, 21.832], [4.726, 5.464, 16.601], [6.455, 5.149, 20.73], [2.955, 5.15, 20.737], [4.502, 6.68, 18.154], [3.094, 0.147, 18.609], [1.207, 7.817, 21.836], [9.955, 1.27, 22.202], [2.726, 2.506, 17.69], [9.857, 0.118, 18.613], [6.63, 9.025, 14.656], [9.957, 5.153, 20.738], [8.21, 6.561, 20.249], [3.178, 9.408, 16.827], [10.115, 2.574, 17.864], [6.513, 0.243, 18.416], [8.208, 4.035, 20.444], [8.211, 9.284, 20.439], [2.942, 5.326, 18.568], [2.957, 6.522, 22.207], [7.943, 2.904, 16.498], [2.953, 1.268, 22.192], [1.206, 4.036, 20.449], [6.46, 6.519, 22.202], [6.515, 9.595, 16.483], [7.964, 8.311, 17.156], [4.702, 4.032, 20.439], [8.205, 2.563, 21.831], [9.954, 3.712, 22.263], [4.745, 1.535, 18.055], [2.72, 7.774, 17.934], [1.203, 6.564, 20.253], [5.949, 8.014, 12.122], [1.01, 7.939, 14.468], [9.312, 0.855, 14.427], [8.974, 3.968, 12.309], [10.206, 2.49, 15.066], [6.968, 9.65, 12.816], [2.694, 9.721, 11.579], [2.682, 8.718, 15.032], [2.543, 4.803, 12.844], [1.239, 10.314, 16.849], [5.529, 3.033, 12.551], [7.547, 0.873, 13.822]]}, "run_times": ["melt and quench of 2 cells with the learned potential PET-MAD, 64 runs (156 atoms): 1,876 to 5,556 s each on 4 vCPUs (AMD EPYC, Intel Xeon).", "r²SCAN relaxation, 128 runs (156 atoms): 100 to 693 s each on 16 vCPUs (AMD EPYC, Intel Xeon).", "HSE06 single point, 4 runs (156 atoms): 367 to 879 s each on 16 vCPUs (AMD EPYC, Intel Xeon)."]}